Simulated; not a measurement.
{"material": "amorphous Sc₀.₆Tm₀.₄O₁.₀₉N₀.₂₇ on GaN", "family": "amorphous insulators on GaN and silicon carbide", "design": {"channel": "GaN", "host": "Sc", "guest": "Tm", "share": 0.4, "nitrogen": 0.2}, "what": "one periodic stack of amorphous Sc₀.₆Tm₀.₄O₁.₀₉N₀.₂₇ and GaN(0001), with two interfaces", "formula": "Ga120Sc28Tm19H18N135O57", "method": "Quenched from the melt with the learned potential PET-MAD, and partly relaxed in r²SCAN (our DFT code) with the channel's inner planes held. The barriers use this stack's line-up, HSE06 edges for the channel, and dielectric-dependent PBE0 edges for the vibrating glass. The channel is two mirrored halves, whose backs are capped with hydrogen and face each other across a gap.", "check_against_measurements": {"summary": "Barriers for holes were compared with 18 photoemission values from three groups, mostly of simple oxides on GaN. A change of insulator within one group's values was 0.63 eV off, against 1.03 eV for predicting no change, but among the metal oxides alone it was hardly better than predicting no change. Barriers for electrons failed the same check (1.6 eV off, no better than no change), and oxynitrides, the interface's own dipole and the other properties are unchecked.", "properties": {"barrier for holes": {"bar": "missed, with an error in a change of 0.63 eV, where 0.5 was allowed and predicting no change gives 1.03", "least_change_taken_as_resolved": "0.65 eV"}}, "failed": {"barrier for electrons": "an error in a change of 1.63 eV, against a bar of 0.50 and 1.60 for predicting no change"}}, "known_limit": "Against 12 measured cases on GaN and SiC, ten of this method's conduction edges were within about 0.8 eV, as often high as low. MgO's was about 3 eV too low, and that of an oxide of Al and Ti 1.5 eV too high. So a change in the barrier for electrons between insulators was no better than predicting none. Where our DFT code holds a lanthanide's 4f shell in the core, it uses pslibrary's PAW files with an added f projector. That projector was set by agreement with VASP, so a repeat in VASP isn't wholly independent.", "caveats": ["The learned potential treated Tm as Lu. DFT has Tm with its 4f shell in the core, so the edges leave out any 4f levels.", "By our own rule, a cell is partly crystallised if its cations' strongest Bragg peak is over half a perfect crystal's. Glassy ones have 0.15 to 0.4 of it, and some lie between.", "The hybrid's gaps of these glasses can miss those of real films by about 2 eV either way. Silica's is 9.9 eV against a measured 8.9 (Afanas'ev and Stesmans, 2000), and MgO's barriers on GaN are 2.3 eV for holes and 0.1 for electrons, against a measured 1.2 and 2.8 (Supardan and colleagues, 2019)."], "quench_ps": 13.8, "partly_crystallised": false, "strongest_bragg_peak_of_the_cations": 0.314, "barriers_ev": {"electrons": 1.164, "holes": 0.051}, "r2scan_gap_at_one_k_point_ev": 1.98, "largest_force_left_ev_angstrom": 0.139, "structure_from_learned_potential": {"lattice_angstrom": [[9.567, 5.524, 0.0], [-9.567, 5.524, 0.0], [0.0, 0.0, 47.207]], "sites_fractional": [["Ga", 0.0047, 0.5047, 0.5917], ["Ga", 0.1732, 0.8418, 0.593], ["Ga", 0.0075, 0.0085, 0.5975], ["Ga", 0.1691, 0.339, 0.5979], ["Ga", 0.337, 0.6718, 0.595], ["Ga", 0.3352, 0.1748, 0.5943], ["Ga", 0.5041, 0.5051, 0.5932], ["Ga", 0.6726, 0.8393, 0.5939], ["Ga", 0.5025, 0.0059, 0.5951], ["Ga", 0.6693, 0.3382, 0.5924], ["Ga", 0.8373, 0.672, 0.593], ["Ga", 0.8357, 0.1677, 0.5928], ["N", 0.1724, 0.6733, 0.5805], ["N", 0.3383, 0.0088, 0.5808], ["N", 0.169, 0.1728, 0.5815], ["N", 0.3364, 0.5049, 0.5811], ["N", 0.5047, 0.8393, 0.5814], ["N", 0.5022, 0.3379, 0.5804], ["N", 0.6702, 0.672, 0.5805], ["N", 0.8398, 0.0028, 0.581], ["N", 0.6683, 0.1695, 0.5805], ["N", 0.8361, 0.505, 0.5796], ["N", 0.0046, 0.8414, 0.5812], ["N", 0.0033, 0.3361, 0.5807], ["Ga", 0.1681, 0.6678, 0.539], ["Ga", 0.3345, 0.0017, 0.5393], ["Ga", 0.1664, 0.1675, 0.5402], ["Ga", 0.3328, 0.5, 0.5398], ["Ga", 0.5005, 0.834, 0.5397], ["Ga", 0.4997, 0.3335, 0.539], ["Ga", 0.6669, 0.6673, 0.539], ["Ga", 0.8349, 0.0001, 0.5395], ["Ga", 0.6666, 0.1664, 0.5391], ["Ga", 0.8336, 0.5006, 0.5386], ["Ga", 0.0008, 0.8355, 0.5396], ["Ga", 0.0013, 0.3333, 0.5394], ["N", 0.0, 0.5, 0.5258], ["N", 0.1667, 0.8333, 0.5258], ["N", 0.0, 0.0, 0.5258], ["N", 0.1667, 0.3333, 0.5258], ["N", 0.3333, 0.6667, 0.5258], ["N", 0.3333, 0.1667, 0.5258], ["N", 0.5, 0.5, 0.5258], ["N", 0.6667, 0.8333, 0.5258], ["N", 0.5, 0.0, 0.5258], ["N", 0.6667, 0.3333, 0.5258], ["N", 0.8333, 0.6667, 0.5258], ["N", 0.8333, 0.1667, 0.5258], ["Ga", 0.0, 0.5, 0.4843], ["Ga", 0.1667, 0.8333, 0.4843], ["Ga", 0.0, 0.0, 0.4843], ["Ga", 0.1667, 0.3333, 0.4843], ["Ga", 0.3333, 0.6667, 0.4843], ["Ga", 0.3333, 0.1667, 0.4843], ["Ga", 0.5, 0.5, 0.4843], ["Ga", 0.6667, 0.8333, 0.4843], ["Ga", 0.5, 0.0, 0.4843], ["Ga", 0.6667, 0.3333, 0.4843], ["Ga", 0.8333, 0.6667, 0.4843], ["Ga", 0.8333, 0.1667, 0.4843], ["N", 0.1667, 0.6667, 0.4708], ["N", 0.3333, 1.0, 0.4708], ["N", 0.1667, 0.1667, 0.4708], ["N", 0.3333, 0.5, 0.4708], ["N", 0.5, 0.8333, 0.4708], ["N", 0.5, 0.3333, 0.4708], ["N", 0.6667, 0.6667, 0.4708], ["N", 0.8333, 1.0, 0.4708], ["N", 0.6667, 0.1667, 0.4708], ["N", 0.8333, 0.5, 0.4708], ["N", 0.0, 0.8333, 0.4708], ["N", 1.0, 0.3333, 0.4708], ["Ga", 0.1667, 0.6667, 0.4293], ["Ga", 0.3333, 1.0, 0.4293], ["Ga", 0.1667, 0.1667, 0.4293], ["Ga", 0.3333, 0.5, 0.4293], ["Ga", 0.5, 0.8333, 0.4293], ["Ga", 0.5, 0.3333, 0.4293], ["Ga", 0.6667, 0.6667, 0.4293], ["Ga", 0.8333, 1.0, 0.4293], ["Ga", 0.6667, 0.1667, 0.4293], ["Ga", 0.8333, 0.5, 0.4293], ["Ga", 0.0, 0.8333, 0.4293], ["Ga", 1.0, 0.3333, 0.4293], ["N", 0.0, 0.5, 0.4157], ["N", 0.1667, 0.8333, 0.4157], ["N", 0.0, 0.0, 0.4157], ["N", 0.1667, 0.3333, 0.4157], ["N", 0.3333, 0.6667, 0.4157], ["N", 0.3333, 0.1667, 0.4157], ["N", 0.5, 0.5, 0.4157], ["N", 0.6667, 0.8333, 0.4157], ["N", 0.5, 0.0, 0.4157], ["N", 0.6667, 0.3333, 0.4157], ["N", 0.8333, 0.6667, 0.4157], ["N", 0.8333, 0.1667, 0.4157], ["Ga", 0.0, 0.5, 0.3743], ["Ga", 0.1667, 0.8333, 0.3743], ["Ga", 0.0, 0.0, 0.3743], ["Ga", 0.1667, 0.3333, 0.3743], ["Ga", 0.3333, 0.6667, 0.3743], ["Ga", 0.3333, 0.1667, 0.3743], ["Ga", 0.5, 0.5, 0.3743], ["Ga", 0.6667, 0.8333, 0.3743], ["Ga", 0.5, 0.0, 0.3743], ["Ga", 0.6667, 0.3333, 0.3743], ["Ga", 0.8333, 0.6667, 0.3743], ["Ga", 0.8333, 0.1667, 0.3743], ["N", 0.1667, 0.6667, 0.3607], ["N", 0.3333, 1.0, 0.3607], ["N", 0.1667, 0.1667, 0.3607], ["N", 0.3333, 0.5, 0.3607], ["N", 0.5, 0.8333, 0.3607], ["N", 0.5, 0.3333, 0.3607], ["N", 0.6667, 0.6667, 0.3607], ["N", 0.8333, 1.0, 0.3607], ["N", 0.6667, 0.1667, 0.3607], ["N", 0.8333, 0.5, 0.3607], ["N", 0.0, 0.8333, 0.3607], ["N", 1.0, 0.3333, 0.3607], ["H", 0.3333, 1.0, 0.3391], ["H", 0.1667, 0.1667, 0.3391], ["H", 0.3333, 0.5, 0.3391], ["H", 0.5, 0.8333, 0.3391], ["H", 0.6667, 0.6667, 0.3391], ["H", 0.6667, 0.1667, 0.3391], ["H", 0.8333, 0.5, 0.3391], ["H", 0.0, 0.8333, 0.3391], ["H", 1.0, 0.3333, 0.3391], ["Ga", 0.9936, 0.4942, 0.999], ["Ga", 0.1634, 0.827, 0.9969], ["Ga", 0.997, 0.9967, 0.001], ["Ga", 0.1592, 0.3277, 0.9984], ["Ga", 0.3311, 0.668, 0.0012], ["Ga", 0.3309, 0.1671, 0.9977], ["Ga", 0.497, 0.4988, 0.9999], ["Ga", 0.6669, 0.8352, 0.9981], ["Ga", 0.4976, 0.9997, 0.0077], ["Ga", 0.6609, 0.33, 0.9984], ["Ga", 0.828, 0.6592, 0.0016], ["Ga", 0.831, 0.1655, 0.0005], ["N", 0.1625, 0.6635, 0.0135], ["N", 0.3287, 0.9987, 0.0126], ["N", 0.164, 0.164, 0.0132], ["N", 0.3286, 0.4977, 0.0128], ["N", 0.4994, 0.8327, 0.0141], ["N", 0.4949, 0.3308, 0.0131], ["N", 0.6628, 0.6658, 0.0136], ["N", 0.8314, 0.999, 0.0137], ["N", 0.6649, 0.166, 0.0142], ["N", 0.8285, 0.4942, 0.0142], ["N", 0.9981, 0.8298, 0.0129], ["N", 0.997, 0.3306, 0.0142], ["Ga", 0.1654, 0.6661, 0.0546], ["Ga", 0.3303, 1.0, 0.0551], ["Ga", 0.1666, 0.1669, 0.0546], ["Ga", 0.3325, 0.4989, 0.0546], ["Ga", 0.5004, 0.8316, 0.0559], ["Ga", 0.4995, 0.333, 0.0544], ["Ga", 0.6661, 0.6664, 0.0548], ["Ga", 0.8331, 0.9998, 0.0549], ["Ga", 0.6687, 0.169, 0.0558], ["Ga", 0.8331, 0.4991, 0.055], ["Ga", 0.0, 0.8328, 0.0546], ["Ga", 0.0004, 0.3337, 0.0549], ["N", 0.0, 0.5, 0.0686], ["N", 0.1667, 0.8333, 0.0686], ["N", 0.0, 0.0, 0.0686], ["N", 0.1667, 0.3333, 0.0686], ["N", 0.3333, 0.6667, 0.0686], ["N", 0.3333, 0.1667, 0.0686], ["N", 0.5, 0.5, 0.0686], ["N", 0.6667, 0.8333, 0.0686], ["N", 0.5, 0.0, 0.0686], ["N", 0.6667, 0.3333, 0.0686], ["N", 0.8333, 0.6667, 0.0686], ["N", 0.8333, 0.1667, 0.0686], ["Ga", 0.0, 0.5, 0.11], ["Ga", 0.1667, 0.8333, 0.11], ["Ga", 0.0, 0.0, 0.11], ["Ga", 0.1667, 0.3333, 0.11], ["Ga", 0.3333, 0.6667, 0.11], ["Ga", 0.3333, 0.1667, 0.11], ["Ga", 0.5, 0.5, 0.11], ["Ga", 0.6667, 0.8333, 0.11], ["Ga", 0.5, 0.0, 0.11], ["Ga", 0.6667, 0.3333, 0.11], ["Ga", 0.8333, 0.6667, 0.11], ["Ga", 0.8333, 0.1667, 0.11], ["N", 0.1667, 0.6667, 0.1236], ["N", 0.3333, 1.0, 0.1236], ["N", 0.1667, 0.1667, 0.1236], ["N", 0.3333, 0.5, 0.1236], ["N", 0.5, 0.8333, 0.1236], ["N", 0.5, 0.3333, 0.1236], ["N", 0.6667, 0.6667, 0.1236], ["N", 0.8333, 1.0, 0.1236], ["N", 0.6667, 0.1667, 0.1236], ["N", 0.8333, 0.5, 0.1236], ["N", 0.0, 0.8333, 0.1236], ["N", 1.0, 0.3333, 0.1236], ["Ga", 0.1667, 0.6667, 0.1651], ["Ga", 0.3333, 1.0, 0.1651], ["Ga", 0.1667, 0.1667, 0.1651], ["Ga", 0.3333, 0.5, 0.1651], ["Ga", 0.5, 0.8333, 0.1651], ["Ga", 0.5, 0.3333, 0.1651], ["Ga", 0.6667, 0.6667, 0.1651], ["Ga", 0.8333, 1.0, 0.1651], ["Ga", 0.6667, 0.1667, 0.1651], ["Ga", 0.8333, 0.5, 0.1651], ["Ga", 0.0, 0.8333, 0.1651], ["Ga", 1.0, 0.3333, 0.1651], ["N", 0.0, 0.5, 0.1786], ["N", 0.1667, 0.8333, 0.1786], ["N", 0.0, 0.0, 0.1786], ["N", 0.1667, 0.3333, 0.1786], ["N", 0.3333, 0.6667, 0.1786], ["N", 0.3333, 0.1667, 0.1786], ["N", 0.5, 0.5, 0.1786], ["N", 0.6667, 0.8333, 0.1786], ["N", 0.5, 0.0, 0.1786], ["N", 0.6667, 0.3333, 0.1786], ["N", 0.8333, 0.6667, 0.1786], ["N", 0.8333, 0.1667, 0.1786], ["Ga", 0.0, 0.5, 0.2201], ["Ga", 0.1667, 0.8333, 0.2201], ["Ga", 0.0, 0.0, 0.2201], ["Ga", 0.1667, 0.3333, 0.2201], ["Ga", 0.3333, 0.6667, 0.2201], ["Ga", 0.3333, 0.1667, 0.2201], ["Ga", 0.5, 0.5, 0.2201], ["Ga", 0.6667, 0.8333, 0.2201], ["Ga", 0.5, 0.0, 0.2201], ["Ga", 0.6667, 0.3333, 0.2201], ["Ga", 0.8333, 0.6667, 0.2201], ["Ga", 0.8333, 0.1667, 0.2201], ["N", 0.1667, 0.6667, 0.2336], ["N", 0.3333, 1.0, 0.2336], ["N", 0.1667, 0.1667, 0.2336], ["N", 0.3333, 0.5, 0.2336], ["N", 0.5, 0.8333, 0.2336], ["N", 0.5, 0.3333, 0.2336], ["N", 0.6667, 0.6667, 0.2336], ["N", 0.8333, 1.0, 0.2336], ["N", 0.6667, 0.1667, 0.2336], ["N", 0.8333, 0.5, 0.2336], ["N", 0.0, 0.8333, 0.2336], ["N", 1.0, 0.3333, 0.2336], ["H", 0.3333, 1.0, 0.2552], ["H", 0.1667, 0.1667, 0.2552], ["H", 0.3333, 0.5, 0.2552], ["H", 0.5, 0.8333, 0.2552], ["H", 0.6667, 0.6667, 0.2552], ["H", 0.6667, 0.1667, 0.2552], ["H", 0.8333, 0.5, 0.2552], ["H", 0.0, 0.8333, 0.2552], ["H", 1.0, 0.3333, 0.2552], ["Tm", 0.326, 0.8895, 0.7717], ["Sc", 0.3167, 0.3336, 0.936], ["O", 0.0124, 0.7073, 0.6891], ["O", 0.6684, 0.5114, 0.6841], ["N", 0.1863, 0.3525, 0.637], ["O", 0.8173, 0.6446, 0.9616], ["Tm", 0.2148, 0.5323, 0.8762], ["O", 0.4833, 0.3608, 0.906], ["O", 0.8218, 0.8294, 0.7942], ["O", 0.0086, 0.9627, 0.7506], ["O", 0.955, 0.2629, 0.7671], ["O", 0.4909, 0.1267, 0.8588], ["Tm", 0.3219, 0.8244, 0.9275], ["Sc", 0.8116, 0.3269, 0.9398], ["Tm", 0.0199, 0.1196, 0.8701], ["N", 0.3318, 0.5105, 0.9126], ["O", 0.8159, 0.4909, 0.914], ["O", 0.3852, 0.5405, 0.8542], ["Sc", 0.9354, 0.7647, 0.7716], ["Sc", 0.817, 0.3545, 0.7742], ["O", 0.6626, 0.6729, 0.9113], ["Sc", 0.5914, 0.5052, 0.7706], ["N", 0.6238, 0.9215, 0.846], ["Tm", 0.3619, 0.1723, 0.8831], ["O", 0.888, 0.1052, 0.8165], ["O", 0.2488, 0.7137, 0.8523], ["Sc", 0.8416, 0.709, 0.8805], ["Sc", 0.6651, 0.8154, 0.7111], ["Sc", 0.0139, 0.6833, 0.6485], ["O", 0.4942, 0.186, 0.6837], ["Tm", 0.7332, 0.469, 0.8268], ["O", 0.4339, 0.9724, 0.8098], ["Sc", 0.5076, 0.5026, 0.7093], ["Tm", 0.0849, 0.6776, 0.8258], ["O", 0.5273, 0.622, 0.8006], ["O", 0.3026, 0.2223, 0.843], ["O", 0.9686, 0.8044, 0.9148], ["O", 0.3447, 0.7165, 0.7615], ["O", 0.8258, 0.8461, 0.6857], ["Tm", 0.4333, 0.9078, 0.8602], ["N", 0.1689, 0.8234, 0.9574], ["N", 0.661, 0.9694, 0.766], ["O", 0.6574, 0.5853, 0.8548], ["O", 0.2104, 0.4188, 0.7978], ["Sc", 0.5321, 0.7519, 0.7717], ["O", 0.019, 0.0353, 0.6368], ["O", 0.8463, 0.6813, 0.6324], ["O", 0.9922, 0.4763, 0.8061], ["N", 0.1468, 0.3185, 0.9578], ["O", 0.2067, 0.0478, 0.6913], ["Sc", 0.3674, 0.4292, 0.8209], ["Sc", 0.3853, 0.1824, 0.7172], ["N", 0.9878, 0.4834, 0.9591], ["Sc", 0.4996, 0.5293, 0.885], ["O", 0.8244, 0.1628, 0.6322], ["N", 0.6932, 0.257, 0.8094], ["Sc", 0.9916, 0.6453, 0.9358], ["Sc", 0.3576, 0.5144, 0.6531], ["Tm", 0.8514, 0.5283, 0.7112], ["O", 0.8778, 0.1137, 0.902], ["O", 0.8824, 0.3809, 0.6863], ["Tm", 0.8885, 0.0332, 0.7742], ["Sc", 0.6056, 0.0631, 0.73], ["O", 0.0095, 0.1765, 0.6906], ["Sc", 0.1721, 0.2018, 0.6624], ["O", 0.5248, 0.5128, 0.6333], ["Sc", 0.8189, 0.8054, 0.9426], ["N", 0.6672, 0.8321, 0.9588], ["Sc", 0.706, 0.9322, 0.8865], ["Sc", 0.8402, 0.3354, 0.6473], ["O", 0.4909, 0.4975, 0.9597], ["Sc", 0.53, 0.3439, 0.657], ["Tm", 0.0072, 0.8849, 0.7088], ["O", 0.9117, 0.6363, 0.8483], ["O", 0.5216, 0.3871, 0.8076], ["Tm", 0.3298, 0.0185, 0.6574], ["O", 0.0748, 0.3307, 0.8567], ["O", 0.6855, 0.8457, 0.6342], ["O", 0.4112, 0.0359, 0.7385], ["O", 0.4841, 0.9948, 0.6343], ["N", 0.6523, 0.3199, 0.9592], ["N", 0.6567, 0.9833, 0.6951], ["Sc", 0.1771, 0.5091, 0.9436], ["O", 0.6742, 0.3408, 0.6319], ["O", 0.7387, 0.2625, 0.7361], ["Tm", 0.1424, 0.5486, 0.7705], ["O", 0.3433, 0.6827, 0.9609], ["O", 0.8292, 0.1702, 0.9611], ["O", 0.1664, 0.1564, 0.9051], ["O", 0.785, 0.5345, 0.7836], ["N", 0.4909, 0.3654, 0.74], ["O", 0.301, 0.9741, 0.903], ["Tm", 0.7013, 0.781, 0.8313], ["Sc", 0.5049, 0.6779, 0.9386], ["N", 0.1153, 0.7556, 0.7833], ["O", 0.9928, 0.49, 0.7389], ["Tm", 0.9367, 0.287, 0.719], ["O", 0.8601, 0.6958, 0.734], ["O", 0.5808, 0.6578, 0.7422], ["N", 0.5256, 0.6746, 0.6827], ["O", 0.3631, 0.3589, 0.6823], ["O", 0.4993, 0.8456, 0.9022], ["O", 0.3449, 0.186, 0.6346], ["Tm", 0.5222, 0.8504, 0.657], ["Sc", 0.65, 0.4697, 0.9371], ["O", 0.9939, 0.5102, 0.6309], ["Tm", 0.8542, 0.0337, 0.6615], ["Sc", 0.9719, 0.1491, 0.941], ["Sc", 0.6938, 0.6785, 0.6571], ["O", 0.3559, 0.6787, 0.6343], ["O", 0.1532, 0.6316, 0.9121], ["Tm", 0.1582, 0.9871, 0.9346], ["Tm", 0.4588, 0.1753, 0.8183], ["Sc", 0.6672, 0.0568, 0.8113], ["N", 0.8508, 0.888, 0.8674], ["Sc", 0.0193, 0.3117, 0.8153], ["O", 0.1759, 0.8469, 0.6326], ["O", 0.3088, 0.1666, 0.9588], ["O", 0.9851, 0.9896, 0.9598]]}, "structure_after_r2scan": {"lattice_angstrom": [[9.567, 5.524, 0.0], [-9.567, 5.524, 0.0], [0.0, 0.0, 47.207]], "sites_fractional": [["Ga", 0.0029, 0.5027, 0.592], ["Ga", 0.1705, 0.8387, 0.5931], ["Ga", 0.006, 0.0069, 0.5973], ["Ga", 0.1678, 0.3372, 0.5978], ["Ga", 0.336, 0.6702, 0.595], ["Ga", 0.3334, 0.173, 0.5941], ["Ga", 0.5027, 0.5039, 0.5933], ["Ga", 0.671, 0.8375, 0.5941], ["Ga", 0.5009, 0.0041, 0.5952], ["Ga", 0.6681, 0.3367, 0.5924], ["Ga", 0.8358, 0.6703, 0.593], ["Ga", 0.8341, 0.1657, 0.5929], ["N", 0.1708, 0.6711, 0.5806], ["N", 0.3361, 0.0064, 0.5809], ["N", 0.1676, 0.1711, 0.5813], ["N", 0.3356, 0.5038, 0.5811], ["N", 0.5036, 0.838, 0.5814], ["N", 0.5011, 0.3367, 0.5804], ["N", 0.6692, 0.6707, 0.5806], ["N", 0.8381, 0.0011, 0.581], ["N", 0.6669, 0.168, 0.5805], ["N", 0.835, 0.5036, 0.5796], ["N", 0.0031, 0.8396, 0.5812], ["N", 0.0015, 0.3346, 0.5807], ["Ga", 0.1679, 0.6675, 0.5392], ["Ga", 0.3342, 0.0013, 0.5395], ["Ga", 0.1661, 0.1673, 0.5401], ["Ga", 0.3327, 0.4999, 0.5399], ["Ga", 0.5004, 0.8339, 0.5398], ["Ga", 0.4996, 0.3335, 0.5391], ["Ga", 0.6668, 0.6673, 0.5392], ["Ga", 0.8347, 0.9999, 0.5396], ["Ga", 0.6663, 0.1662, 0.5393], ["Ga", 0.8335, 0.5006, 0.5387], ["Ga", 0.0005, 0.8353, 0.5397], ["Ga", 0.0011, 0.3332, 0.5395], ["N", 0.0, 0.5, 0.5258], ["N", 0.1667, 0.8333, 0.5258], ["N", 0.0, 0.0, 0.5258], ["N", 0.1667, 0.3333, 0.5258], ["N", 0.3333, 0.6667, 0.5258], ["N", 0.3333, 0.1667, 0.5258], ["N", 0.5, 0.5, 0.5258], ["N", 0.6667, 0.8333, 0.5258], ["N", 0.5, 0.0, 0.5258], ["N", 0.6667, 0.3333, 0.5258], ["N", 0.8333, 0.6667, 0.5258], ["N", 0.8333, 0.1667, 0.5258], ["Ga", 0.0, 0.5, 0.4843], ["Ga", 0.1667, 0.8333, 0.4843], ["Ga", 0.0, 0.0, 0.4843], ["Ga", 0.1667, 0.3333, 0.4843], ["Ga", 0.3333, 0.6667, 0.4843], ["Ga", 0.3333, 0.1667, 0.4843], ["Ga", 0.5, 0.5, 0.4843], ["Ga", 0.6667, 0.8333, 0.4843], ["Ga", 0.5, 0.0, 0.4843], ["Ga", 0.6667, 0.3333, 0.4843], ["Ga", 0.8333, 0.6667, 0.4843], ["Ga", 0.8333, 0.1667, 0.4843], ["N", 0.1667, 0.6667, 0.4708], ["N", 0.3333, 1.0, 0.4708], ["N", 0.1667, 0.1667, 0.4708], ["N", 0.3333, 0.5, 0.4708], ["N", 0.5, 0.8333, 0.4708], ["N", 0.5, 0.3333, 0.4708], ["N", 0.6667, 0.6667, 0.4708], ["N", 0.8333, 1.0, 0.4708], ["N", 0.6667, 0.1667, 0.4708], ["N", 0.8333, 0.5, 0.4708], ["N", 0.0, 0.8333, 0.4708], ["N", 1.0, 0.3333, 0.4708], ["Ga", 0.1667, 0.6667, 0.4293], ["Ga", 0.3333, 1.0, 0.4293], ["Ga", 0.1667, 0.1667, 0.4293], ["Ga", 0.3333, 0.5, 0.4293], ["Ga", 0.5, 0.8333, 0.4293], ["Ga", 0.5, 0.3333, 0.4293], ["Ga", 0.6667, 0.6667, 0.4293], ["Ga", 0.8333, 1.0, 0.4293], ["Ga", 0.6667, 0.1667, 0.4293], ["Ga", 0.8333, 0.5, 0.4293], ["Ga", 0.0, 0.8333, 0.4293], ["Ga", 1.0, 0.3333, 0.4293], ["N", 0.0, 0.5, 0.4157], ["N", 0.1667, 0.8333, 0.4157], ["N", 0.0, 0.0, 0.4157], ["N", 0.1667, 0.3333, 0.4157], ["N", 0.3333, 0.6667, 0.4157], ["N", 0.3333, 0.1667, 0.4157], ["N", 0.5, 0.5, 0.4157], ["N", 0.6667, 0.8333, 0.4157], ["N", 0.5, 0.0, 0.4157], ["N", 0.6667, 0.3333, 0.4157], ["N", 0.8333, 0.6667, 0.4157], ["N", 0.8333, 0.1667, 0.4157], ["Ga", 0.0, 0.5, 0.3743], ["Ga", 0.1667, 0.8333, 0.3743], ["Ga", 0.0, 0.0, 0.3743], ["Ga", 0.1667, 0.3333, 0.3743], ["Ga", 0.3333, 0.6667, 0.3743], ["Ga", 0.3333, 0.1667, 0.3743], ["Ga", 0.5, 0.5, 0.3743], ["Ga", 0.6667, 0.8333, 0.3743], ["Ga", 0.5, 0.0, 0.3743], ["Ga", 0.6667, 0.3333, 0.3743], ["Ga", 0.8333, 0.6667, 0.3743], ["Ga", 0.8333, 0.1667, 0.3743], ["N", 0.1667, 0.6667, 0.3607], ["N", 0.3333, 1.0, 0.3607], ["N", 0.1667, 0.1667, 0.3607], ["N", 0.3333, 0.5, 0.3607], ["N", 0.5, 0.8333, 0.3607], ["N", 0.5, 0.3333, 0.3607], ["N", 0.6667, 0.6667, 0.3607], ["N", 0.8333, 1.0, 0.3607], ["N", 0.6667, 0.1667, 0.3607], ["N", 0.8333, 0.5, 0.3607], ["N", 0.0, 0.8333, 0.3607], ["N", 1.0, 0.3333, 0.3607], ["H", 0.3333, 1.0, 0.3391], ["H", 0.1667, 0.1667, 0.3391], ["H", 0.3333, 0.5, 0.3391], ["H", 0.5, 0.8333, 0.3391], ["H", 0.6667, 0.6667, 0.3391], ["H", 0.6667, 0.1667, 0.3391], ["H", 0.8333, 0.5, 0.3391], ["H", 0.0, 0.8333, 0.3391], ["H", 1.0, 0.3333, 0.3391], ["Ga", 0.9947, 0.4928, 0.9989], ["Ga", 0.164, 0.8254, 0.997], ["Ga", 0.9974, 0.996, 0.0002], ["Ga", 0.1595, 0.3261, 0.9985], ["Ga", 0.332, 0.6664, 0.0018], ["Ga", 0.3311, 0.1651, 0.9981], ["Ga", 0.498, 0.4958, 0.0008], ["Ga", 0.668, 0.8332, 0.9981], ["Ga", 0.4994, 0.9996, 0.0075], ["Ga", 0.6629, 0.3286, 0.9984], ["Ga", 0.8293, 0.6582, 0.0013], ["Ga", 0.8333, 0.164, 0.9994], ["N", 0.1635, 0.6621, 0.0137], ["N", 0.3299, 0.9974, 0.0128], ["N", 0.1641, 0.1623, 0.0132], ["N", 0.3297, 0.4962, 0.0131], ["N", 0.5005, 0.832, 0.0141], ["N", 0.4963, 0.3285, 0.0134], ["N", 0.6641, 0.6638, 0.0138], ["N", 0.8327, 0.9981, 0.0135], ["N", 0.6679, 0.1647, 0.014], ["N", 0.8299, 0.4937, 0.0141], ["N", 0.9985, 0.8293, 0.0127], ["N", 0.9974, 0.3288, 0.014], ["Ga", 0.1652, 0.6659, 0.0546], ["Ga", 0.3304, 0.9998, 0.055], ["Ga", 0.1662, 0.1666, 0.0545], ["Ga", 0.3323, 0.4984, 0.0546], ["Ga", 0.5006, 0.8317, 0.0558], ["Ga", 0.4997, 0.3326, 0.0545], ["Ga", 0.6665, 0.6663, 0.0548], ["Ga", 0.8335, 0.0001, 0.0546], ["Ga", 0.6693, 0.1689, 0.0556], ["Ga", 0.8333, 0.4992, 0.0548], ["Ga", 0.9999, 0.8329, 0.0544], ["Ga", 0.0002, 0.3333, 0.0547], ["N", 0.0, 0.5, 0.0686], ["N", 0.1667, 0.8333, 0.0686], ["N", 0.0, 0.0, 0.0686], ["N", 0.1667, 0.3333, 0.0686], ["N", 0.3333, 0.6667, 0.0686], ["N", 0.3333, 0.1667, 0.0686], ["N", 0.5, 0.5, 0.0686], ["N", 0.6667, 0.8333, 0.0686], ["N", 0.5, 0.0, 0.0686], ["N", 0.6667, 0.3333, 0.0686], ["N", 0.8333, 0.6667, 0.0686], ["N", 0.8333, 0.1667, 0.0686], ["Ga", 0.0, 0.5, 0.11], ["Ga", 0.1667, 0.8333, 0.11], ["Ga", 0.0, 0.0, 0.11], ["Ga", 0.1667, 0.3333, 0.11], ["Ga", 0.3333, 0.6667, 0.11], ["Ga", 0.3333, 0.1667, 0.11], ["Ga", 0.5, 0.5, 0.11], ["Ga", 0.6667, 0.8333, 0.11], ["Ga", 0.5, 0.0, 0.11], ["Ga", 0.6667, 0.3333, 0.11], ["Ga", 0.8333, 0.6667, 0.11], ["Ga", 0.8333, 0.1667, 0.11], ["N", 0.1667, 0.6667, 0.1236], ["N", 0.3333, 1.0, 0.1236], ["N", 0.1667, 0.1667, 0.1236], ["N", 0.3333, 0.5, 0.1236], ["N", 0.5, 0.8333, 0.1236], ["N", 0.5, 0.3333, 0.1236], ["N", 0.6667, 0.6667, 0.1236], ["N", 0.8333, 1.0, 0.1236], ["N", 0.6667, 0.1667, 0.1236], ["N", 0.8333, 0.5, 0.1236], ["N", 0.0, 0.8333, 0.1236], ["N", 1.0, 0.3333, 0.1236], ["Ga", 0.1667, 0.6667, 0.1651], ["Ga", 0.3333, 1.0, 0.1651], ["Ga", 0.1667, 0.1667, 0.1651], ["Ga", 0.3333, 0.5, 0.1651], ["Ga", 0.5, 0.8333, 0.1651], ["Ga", 0.5, 0.3333, 0.1651], ["Ga", 0.6667, 0.6667, 0.1651], ["Ga", 0.8333, 1.0, 0.1651], ["Ga", 0.6667, 0.1667, 0.1651], ["Ga", 0.8333, 0.5, 0.1651], ["Ga", 0.0, 0.8333, 0.1651], ["Ga", 1.0, 0.3333, 0.1651], ["N", 0.0, 0.5, 0.1786], ["N", 0.1667, 0.8333, 0.1786], ["N", 0.0, 0.0, 0.1786], ["N", 0.1667, 0.3333, 0.1786], ["N", 0.3333, 0.6667, 0.1786], ["N", 0.3333, 0.1667, 0.1786], ["N", 0.5, 0.5, 0.1786], ["N", 0.6667, 0.8333, 0.1786], ["N", 0.5, 0.0, 0.1786], ["N", 0.6667, 0.3333, 0.1786], ["N", 0.8333, 0.6667, 0.1786], ["N", 0.8333, 0.1667, 0.1786], ["Ga", 0.0, 0.5, 0.2201], ["Ga", 0.1667, 0.8333, 0.2201], ["Ga", 0.0, 0.0, 0.2201], ["Ga", 0.1667, 0.3333, 0.2201], ["Ga", 0.3333, 0.6667, 0.2201], ["Ga", 0.3333, 0.1667, 0.2201], ["Ga", 0.5, 0.5, 0.2201], ["Ga", 0.6667, 0.8333, 0.2201], ["Ga", 0.5, 0.0, 0.2201], ["Ga", 0.6667, 0.3333, 0.2201], ["Ga", 0.8333, 0.6667, 0.2201], ["Ga", 0.8333, 0.1667, 0.2201], ["N", 0.1667, 0.6667, 0.2336], ["N", 0.3333, 1.0, 0.2336], ["N", 0.1667, 0.1667, 0.2336], ["N", 0.3333, 0.5, 0.2336], ["N", 0.5, 0.8333, 0.2336], ["N", 0.5, 0.3333, 0.2336], ["N", 0.6667, 0.6667, 0.2336], ["N", 0.8333, 1.0, 0.2336], ["N", 0.6667, 0.1667, 0.2336], ["N", 0.8333, 0.5, 0.2336], ["N", 0.0, 0.8333, 0.2336], ["N", 1.0, 0.3333, 0.2336], ["H", 0.3333, 1.0, 0.2552], ["H", 0.1667, 0.1667, 0.2552], ["H", 0.3333, 0.5, 0.2552], ["H", 0.5, 0.8333, 0.2552], ["H", 0.6667, 0.6667, 0.2552], ["H", 0.6667, 0.1667, 0.2552], ["H", 0.8333, 0.5, 0.2552], ["H", 0.0, 0.8333, 0.2552], ["H", 1.0, 0.3333, 0.2552], ["Tm", 0.3018, 0.8835, 0.7689], ["Sc", 0.3177, 0.3276, 0.9369], ["O", 0.0031, 0.6967, 0.6896], ["O", 0.6609, 0.5049, 0.684], ["N", 0.184, 0.3494, 0.6367], ["O", 0.8208, 0.6435, 0.9615], ["Tm", 0.2236, 0.5425, 0.8766], ["O", 0.4827, 0.3548, 0.9068], ["O", 0.7983, 0.8122, 0.796], ["O", 0.9894, 0.9507, 0.7519], ["O", 0.9307, 0.2457, 0.7703], ["O", 0.4787, 0.129, 0.857], ["Tm", 0.3326, 0.8265, 0.9289], ["Sc", 0.8162, 0.322, 0.9395], ["Tm", 0.0352, 0.1314, 0.8648], ["N", 0.3364, 0.5091, 0.9133], ["O", 0.8181, 0.4829, 0.9143], ["O", 0.4025, 0.5642, 0.8546], ["Sc", 0.9098, 0.7456, 0.7721], ["Sc", 0.7988, 0.3413, 0.7748], ["O", 0.6606, 0.6536, 0.9133], ["Sc", 0.5722, 0.4968, 0.7715], ["N", 0.6183, 0.9336, 0.8425], ["Tm", 0.3538, 0.1681, 0.8842], ["O", 0.9622, 0.1122, 0.8199], ["O", 0.2455, 0.717, 0.852], ["Sc", 0.8347, 0.707, 0.8803], ["Sc", 0.6639, 0.8106, 0.7119], ["Sc", 0.008, 0.6777, 0.649], ["O", 0.4881, 0.1828, 0.6829], ["Tm", 0.7243, 0.4612, 0.827], ["O", 0.4011, 0.968, 0.8079], ["Sc", 0.5015, 0.4971, 0.7095], ["Tm", 0.077, 0.6729, 0.8257], ["O", 0.507, 0.616, 0.8001], ["O", 0.2734, 0.2099, 0.8456], ["O", 0.9691, 0.8002, 0.9142], ["O", 0.3273, 0.7138, 0.7594], ["O", 0.8217, 0.8398, 0.6855], ["Tm", 0.4249, 0.9119, 0.8617], ["N", 0.171, 0.8198, 0.9577], ["N", 0.6404, 0.9595, 0.7664], ["O", 0.6515, 0.5736, 0.8556], ["O", 0.2062, 0.4329, 0.7965], ["Sc", 0.5117, 0.743, 0.7705], ["O", 0.0162, 0.0314, 0.6365], ["O", 0.8422, 0.6762, 0.6323], ["O", 0.9708, 0.4673, 0.8065], ["N", 0.1492, 0.3173, 0.958], ["O", 0.1975, 0.0413, 0.6908], ["Sc", 0.3567, 0.441, 0.8216], ["Sc", 0.3756, 0.1784, 0.7158], ["N", 0.9904, 0.4814, 0.9591], ["Sc", 0.5012, 0.5245, 0.8862], ["O", 0.8194, 0.1571, 0.632], ["N", 0.6634, 0.2453, 0.8071], ["Sc", 0.9947, 0.6421, 0.9352], ["Sc", 0.3539, 0.5112, 0.6533], ["Tm", 0.8386, 0.5154, 0.7114], ["O", 0.8905, 0.1361, 0.8989], ["O", 0.8706, 0.3666, 0.6865], ["Tm", 0.8822, 0.0214, 0.779], ["Sc", 0.5916, 0.0524, 0.7299], ["O", 0.0055, 0.1718, 0.6903], ["Sc", 0.1671, 0.1978, 0.6623], ["O", 0.5206, 0.5102, 0.6332], ["Sc", 0.819, 0.8019, 0.9416], ["N", 0.6674, 0.826, 0.959], ["Sc", 0.7132, 0.9613, 0.8834], ["Sc", 0.8343, 0.3286, 0.6473], ["O", 0.4922, 0.4889, 0.9607], ["Sc", 0.5249, 0.3403, 0.6567], ["Tm", 0.9995, 0.8753, 0.7097], ["O", 0.9057, 0.6372, 0.8478], ["O", 0.5035, 0.3864, 0.8095], ["Tm", 0.3235, 0.0147, 0.657], ["O", 0.0922, 0.3483, 0.855], ["O", 0.6811, 0.8412, 0.6343], ["O", 0.395, 0.025, 0.735], ["O", 0.4798, 0.9907, 0.6342], ["N", 0.6567, 0.3132, 0.9594], ["N", 0.6591, 0.9804, 0.6958], ["Sc", 0.1802, 0.5081, 0.9438], ["O", 0.6705, 0.3376, 0.6317], ["O", 0.724, 0.2513, 0.736], ["Tm", 0.1252, 0.5466, 0.7697], ["O", 0.3466, 0.6775, 0.9616], ["O", 0.8377, 0.1667, 0.96], ["O", 0.165, 0.1559, 0.9069], ["O", 0.7654, 0.5243, 0.7833], ["N", 0.4753, 0.3571, 0.7405], ["O", 0.3024, 0.9698, 0.9029], ["Tm", 0.6693, 0.7633, 0.8325], ["Sc", 0.5059, 0.6633, 0.9406], ["N", 0.0931, 0.7401, 0.7816], ["O", 0.98, 0.4734, 0.7377], ["Tm", 0.9189, 0.2687, 0.7195], ["O", 0.8441, 0.6859, 0.7334], ["O", 0.5683, 0.6502, 0.7422], ["N", 0.5219, 0.6701, 0.683], ["O", 0.358, 0.3535, 0.6822], ["O", 0.5068, 0.8628, 0.9], ["O", 0.3407, 0.1828, 0.6342], ["Tm", 0.5185, 0.8466, 0.6574], ["Sc", 0.6534, 0.4645, 0.9371], ["O", 0.9878, 0.5055, 0.6311], ["Tm", 0.8505, 0.028, 0.6617], ["Sc", 0.9817, 0.1506, 0.9379], ["Sc", 0.6903, 0.6739, 0.6573], ["O", 0.354, 0.6753, 0.6342], ["O", 0.1615, 0.6352, 0.9127], ["Tm", 0.1562, 0.9813, 0.9345], ["Tm", 0.4272, 0.1718, 0.818], ["Sc", 0.6143, 0.0397, 0.8068], ["N", 0.829, 0.8802, 0.8685], ["Sc", 0.0207, 0.3122, 0.8141], ["O", 0.1695, 0.8398, 0.6326], ["O", 0.309, 0.1611, 0.9593], ["O", 0.9847, 0.9878, 0.959]]}, "definitions": "The barrier for holes is the channel's valence edge less the insulator's, and that for electrons is the insulator's conduction edge less the channel's. By our own rule, the glass's valence edge passes over one filled level for every 20 anions, which in oxides usually puts it 0.2 to 0.7 eV under the highest, and with nitrogen can put it further. Its conduction edge passes over up to as many empty levels that are spread over fewer than ten atoms.", "run_times": ["r²SCAN and HSE06 on the channel's crystal in our DFT code (4 atoms): 11 s on 16 vCPUs (Intel Xeon).", "melt, quench and vibrations of the glass with PET-MAD, 6 runs (106 atoms): 1,634 to 2,168 s each on 4 vCPUs (AMD EPYC).", "r²SCAN relaxation of the glass in our DFT code, 6 runs (106 atoms): 230 to 506 s each on 16 vCPUs (Intel Xeon).", "levels of the glass in our DFT code, once with HSE06 and twice with dielectric-dependent PBE0, 6 runs (106 atoms): 268 to 772 s each on 16 vCPUs (AMD EPYC, Intel Xeon).", "melt and quench of the insulator on the channel with PET-MAD, 10 runs (287 atoms): 569 to 1,670 s each on 16 vCPUs (AMD EPYC, Intel Xeon).", "r²SCAN relaxation of the stack in our DFT code, 10 runs (377 atoms): 504 to 1,562 s each on 16 vCPUs (Intel Xeon)."]}